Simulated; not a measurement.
{"formula": "Ce3BeCrS7", "space_group": "P6_3", "property": "lattice thermal conductivity", "of": {"temperature_K": 600}, "method": {"name": "the phonons' Boltzmann equation with three-phonon, four-phonon and isotope scattering but none by spins, and wave-like tunnelling between branches, on forces from r²SCAN", "program": "The DFT code, phono3py 4.13 and FourPhonon 1.3, with our own scripts for the force constants", "known_error": "In our test of r²SCAN near 300 K on 44 crystals that are bonded in three dimensions, it lay typically 13% above single crystals' measured values and 50% above polycrystals', and one in ten was off by a factor of 2. None of those was a metal or a magnet, or held hydrogen."}, "notes": ["The crystal is taken as perfectly ordered, and any mixing of its elements on one kind of site, as in a solid solution, would usually lower the conductivity, and greatly if their masses differ widely.", "The conductivity is a mean over directions, for the perfect lattice as it is at 0 K, whether or not that survives to this temperature.", "The force constants were fitted to the forces in 58 randomly displaced supercells, without the long-range forces of Born charges, for which the crystal's gap in r²SCAN is too narrow.", "The strongest bonds set the cubic forces' share, which says little of a loosely held atom.", "The carriers' medians are weighted by the heat that each mode carries, and that of the free path needn't be the product of the other two. These medians follow whichever modes still carry the heat, so more scattering can raise them.", "Branches are counted from the lowest at each wavevector.", "The phonons' mesh has 275 wavevectors, and a listed mode's share of the heat is that of all its equivalent wavevectors together. The modes nearest Γ also stand for the longer waves that the mesh misses, so their shares, and those of the lowest frequencies, depend on the mesh.", "Tunnelling between branches is in the conductivity, and is left out of the shares of the heat and of the medians.", "An element's sites are numbered in the order in which the structure lists them.", "The heat capacity and the diffusivity too are the vibrations' alone.", "Wavevectors q are in the reciprocal axes of the conventional cell.", "The remaining notes are on the crystal's structure and ground state.", "r²SCAN leaves the 4f electron of trivalent Ce at the Fermi level, which can make an insulator a metal. A partly filled 4f shell has several states in r²SCAN, and a calculation can end in one that is up to 0.1 eV per atom above the lowest.", "Beside the open 4f shell of trivalent Ce, Eu or Yb, the gap in r²SCAN usually opens at the 4f levels, and was 4 to 8 times too narrow in our tests on five oxides.", "r²SCAN can choose the wrong magnetic order, or give one to a crystal that really has none."], "caution": "Some of these results are doubtful; see the notes after them.", "values": {"conductivity_W_per_m_K": 1.3, "conductivity_by_axis_W_per_m_K": {"a": 1.0, "b": 1.0, "c": 1.9}, "isotopically_pure_conductivity_W_per_m_K": 1.3, "conductivity_in_100_nm_grains_W_per_m_K": 1.0, "conductivity_by_axis_within_one_100_nm_grain_W_per_m_K": {"a": 0.82, "b": 0.82, "c": 1.5}, "frequency_below_which_heat_is_carried_in_100_nm_grains_cm-1": {"50%": 42, "90%": 167}, "percent_of_heat_by_the_lowest_three_branches_in_100_nm_grains": 62, "lattice_thermal_diffusivity_mm2_per_s": 0.71, "isochoric_heat_capacity_MJ_per_m3_K": 1.85, "heat_carriers": {"median_free_path_nm": 22, "median_speed_km_per_s": 2.4, "median_lifetime_ps": 8.5, "percent_of_heat_capacity_that_carries_half_the_heat": 0.47}, "frequency_below_which_heat_is_carried_cm-1": {"50%": 39, "90%": 152}, "percent_of_heat_by_frequency_cm-1": {"0 to 40": 50, "40 to 60": 22, "60 to 80": 5, "80 to 100": 4, "100 to 120": 5, "120 to 140": 3, "140 to 160": 3, "160 to 180": 3, "180 to 200": 1, "over 200": 4}, "percent_of_heat_by_branch": {"1": 24, "2": 22, "3": 24, "4": 2, "5": 1, "6": 1, "7 to 72": 24}, "modes_that_carry_the_most_heat": [{"branch": 3, "at": "q = (1/5, 0, 1/11)", "equivalent_wavevectors": 12, "frequency_cm-1": 42, "speed_km_per_s": 4.0, "lifetime_ps": 8.5, "percent_of_heat": 7.3}, {"branch": 3, "at": "q = (0, 0, 1/11)", "equivalent_wavevectors": 2, "frequency_cm-1": 23, "speed_km_per_s": 4.5, "lifetime_ps": 45, "percent_of_heat": 6.3}, {"branch": 3, "at": "q = (1/5, 0, 0)", "equivalent_wavevectors": 6, "frequency_cm-1": 35, "speed_km_per_s": 4.1, "lifetime_ps": 11, "percent_of_heat": 5.9}, {"branch": 1, "at": "q = (1/5, 0, 1/11)", "equivalent_wavevectors": 12, "frequency_cm-1": 22, "speed_km_per_s": 2.4, "lifetime_ps": 19, "percent_of_heat": 5.7}, {"branch": 2, "at": "q = (1/5, 0, 1/11)", "equivalent_wavevectors": 12, "frequency_cm-1": 26, "speed_km_per_s": 2.6, "lifetime_ps": 14, "percent_of_heat": 5.2}, {"branch": 2, "at": "q = (1/5, 0, 0)", "equivalent_wavevectors": 6, "frequency_cm-1": 22, "speed_km_per_s": 2.6, "lifetime_ps": 22, "percent_of_heat": 5.0}, {"branch": 1, "at": "q = (1/5, 0, 0)", "equivalent_wavevectors": 6, "frequency_cm-1": 21, "speed_km_per_s": 2.7, "lifetime_ps": 16, "percent_of_heat": 3.9}, {"branch": 1, "at": "q = (1/5, 0, 2/11)", "equivalent_wavevectors": 12, "frequency_cm-1": 31, "speed_km_per_s": 2.3, "lifetime_ps": 12, "percent_of_heat": 2.7}], "heat_capacity_weighted_anharmonic_linewidth_percent_of_frequency": 3.4, "cubic_forces_at_classical_thermal_displacements_percent_of_harmonic": 26, "four_phonon_percent_of_heat_carrying_phonons_scattering": 8, "tunnelling_percent_of_conductivity": 18}, "structure": {"cell": {"a": 10.032, "c": 5.989}, "sites": [["Ce", "6c", 0.1442, 0.3905, 0], ["Be", "2b", "1/3", "2/3", 0.4126], ["Cr", "2a", 0, 0, 0.309], ["S", "2b", "1/3", "2/3", 0.7639], ["S", "6c", 0.0829, 0.2185, 0.5622], ["S", "6c", 0.1093, 0.5889, 0.2836]], "relaxed_in": "r²SCAN", "starting_structure": "a calculated one from the Materials Project"}, "ground_state": {"method": "r²SCAN", "program": "dft", "energy_above_hull_meV_per_atom": 23, "magnetic_order": "ferrimagnetic", "kind_of_order_is_decided_in_this_method": false}, "notes_on_the_results": {"notes": ["The forces are those of the ferrimagnetic state that was calculated, at 0 K. Its spins then have less symmetry than the crystal, so the fit averages the force constants over their domains, and misses the harmonic forces by 2.9%. Heat that the spins carry is left out, and so is their scattering of phonons. That scattering would lower the lattice's part, above all where the spins are disordered. In our test at 300 K, MnF₂, MnO and MnTe, and NiO and Fe₂O₃ with a U, came out at 0.7 to 1.4 times their measured conductivities, but Cr₂O₃ at 3.4 times.", "The conductivity would be 7% higher without four-phonon scattering, and unchanged in the relaxation-time approximation.", "Our own correction for the longest sound waves, which phono3py's mesh samples poorly, gives 13% of the conductivity.", "The grains' walls are taken to scatter every phonon. The conductivity in grains includes 0.24 W/(m K) of tunnelling, which was calculated again with the walls' scattering added to the modes' widths. The values by axis within one grain include tunnelling.", "Tunnelling isn't calculated again for the mean values without four-phonon scattering and with one isotope of each element, but is held at 0.24 W/(m K).", "By the fitted force constants, the lowest optical mode at Γ is 58 cm⁻¹, moving the atoms mostly perpendicular to c, with 82% of its kinetic energy on Ce and 16% on S; and the lowest mode of the waves that double the cell, at M, is 44 cm⁻¹, moving the atoms mostly perpendicular to c, with 79% of its kinetic energy on Ce and 20% on S (12% on S3). A mode can be low because its atoms are heavy, so these shares needn't show which atom is held most loosely.", "The fitted force constants give no imaginary phonon.", "Its stability wasn't tested further by a spectrum from frozen waves.", "The remaining notes are on the crystal's structure and ground state.", "The magnetic order is undecided, since the lowest states are too close to rank with confidence.", "In its magnetic order, a distortion shifts atoms by up to 0.01 Å, which is averaged out in the structure that is given."]}, "run_times": {"this_property": ["Drawing of randomly displaced supercells: 2 s on 4 vCPUs (Intel Xeon).", "r²SCAN single point, 62 runs (spin-polarised): from 4.1 min (72 atoms, 16 k-points) to 43 min (96 atoms, 16 k-points) on 16 vCPUs (Intel Xeon), summing to 17 h.", "phono3py and FourPhonon, phonon Boltzmann transport with three-phonon scattering and randomly sampled four-phonon processes, after a fit of force constants to given forces (24 atoms, 275 three-phonon q-points): 4.8 min on 16 vCPUs (Intel Xeon).", "Together these used 269 vCPU-hours."]}}